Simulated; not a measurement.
{"formula": "SrNiPt", "space_group": "P6_3/mmc", "property": "orbital make-up of the electronic states", "method": {"name": "r²SCAN, with Löwdin's projections of the states", "program": "our DFT code", "known_error": "In our tests on 61 crystals, our DFT code and VASP agreed within 0.05 eV on a centre and 1 point on a share nine times in ten, but another choice of orbitals often changes a share by 10 to 60% of itself, and typically moves a centre by 0.1 eV, or by 0.3 for an early metal's d and 0.7 for a metal's p."}, "notes": ["Our DFT code projects the states on free atoms' orbitals, made orthogonal by Löwdin's method, and our own script averages over energy, so counts and shares are approximate.", "A shell's centre is the mean energy of the middle 80% of its filled states, over all its element's atoms, and its marks are the means around their 10% and 90% points. Its count includes its share of the bonds, so a formally empty shell has one too.", "Energies are from the Fermi level, and states are counted down to −12 eV. A shell may have gaps between its marks, so its centre is a mean and needn't be a level. Weight in a distant band can pull a mark far out, and the centre too.", "Densities of states are of both spins, and are converged to about 5%, except beside narrow peaks and in dips. Those at the Fermi level are averaged over about 0.1 eV, so beside a steep edge they take in its tail.", "The rest of the states lies in shells that aren't named, such as most elements' outer s, or in no orbital, as between the atoms. Most metals' empty p shells aren't projected on, so their neighbours' counts and shares take in part of that weight.", "The empty d shell of Sr is projected on for the shares, and not for the counts.", "The d shell of Sr is wide enough to take in part of the neighbours' states, so its weight at the Fermi level can be too high.", "These states are calculated without spin–orbit coupling, which would split Pt 5d."], "values": {"filled_shells": {"Ni 3d": {"electrons_per_atom": 8.9, "centre_eV": -1.18, "lower_mark_eV": -3.3, "upper_mark_eV": -0.3}, "Pt 5d": {"electrons_per_atom": 9.3, "centre_eV": -2.94, "lower_mark_eV": -3.9, "upper_mark_eV": -1.0}}, "states_at_the_fermi_level_per_eV_per_atom": 0.32, "mean_states_per_eV_per_atom_in_ranges_from_the_fermi_level": {"−1.5 to 0 eV": 2.11, "−0.3 to 0 eV": 1.94, "0 to 0.3 eV": 0.13, "0 to 1.5 eV": 0.38}, "shares_at_the_fermi_level_percent": {"Ni 3d": 52, "Pt 5d": 25, "Sr 4d": 8, "the rest": 15}, "states_at_the_fermi_level_per_eV_per_atom_of_its_element": {"Sr 4d": 0.073, "Ni 3d": 0.49, "Pt 5d": 0.24}}, "structure": {"cell": {"a": 4.142, "c": 8.728}, "sites": [["Sr", "2a", 0, 0, 0], ["Ni", "2c", "1/3", "2/3", 0.25], ["Pt", "2d", "1/3", "2/3", 0.75]], "relaxed_in": "r²SCAN", "starting_structure": "a calculated one from the Alexandria database"}, "ground_state": {"method": "r²SCAN", "program": "our DFT code", "energy_above_hull_meV_per_atom": 96, "magnetic_order": "none"}, "notes_on_the_results": {"notes": ["Within 1.5 eV of the Fermi level the density of states, per eV and atom and averaged over about 0.1 eV, is highest (2.82) at −1.00 eV. It stays above half of that from −1.53 to −0.12 eV, which reaches beyond those 1.5 eV. Within 1.5 eV of the Fermi level it is lowest (0.084) at +0.30 eV."]}, "run_times": {"this_property": ["Our DFT code, r²SCAN single point with density of states, 2 runs (6 atoms, 400 k-points, 2,592-point k-mesh for the density of states): 55 to 57 s each on 4 vCPUs (Intel Xeon).", "Of these, the runs added for the analysis of the shells (methods run: r²SCAN) used 3.8 vCPU-minutes.", "Of these, the runs added for the analysis of the Fermi level (methods run: r²SCAN) used 3.7 vCPU-minutes.", "A calculation may also rest on runs that weren't added for it."]}}